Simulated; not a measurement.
{"formula": "SrMg2In2", "space_group": "P4/nmm", "property": "plasma frequency and Fermi velocity", "method": {"name": "r²SCAN", "program": "The DFT code and BoltzTraP2 26.3.1", "known_error": "In our tests on 28 metals, its plasma frequencies missed the measured ones by 13% in the median and were mostly too high, most of all in the magnets Fe and FeSn, at 1.7 and 2.6 times the measured."}, "notes": ["BoltzTraP2 interpolated the bands from 1245 irreducible k-points. The sums over the Fermi surface are at 300 K, without spin–orbit coupling. The plasma frequency is Drude's, unscreened. All electrons are taken to have one mean free path λ, which isn't calculated. Correlations that make electrons heavier are left out."], "caution": "The crystal's structure or ground state is in some doubt; see the notes after the results.", "values": {"plasma_frequency_eV": 4.84, "rms_fermi_velocity_1e5_m_per_s": 7.27, "resistivity_times_mean_free_path_1e-16_ohm_m2": 15.9, "lowest_plasma_frequency_eV": 3.47, "highest_plasma_frequency_eV": 5.4, "resistivity_times_mean_free_path_along_best_axis_1e-16_ohm_m2": 13.0, "resistivity_times_mean_free_path_along_worst_axis_1e-16_ohm_m2": 28.6}, "structure": {"origin_choice": 2, "cell": {"a": 4.7, "c": 12.707}, "sites": [["Sr", "2c", 0.25, 0.25, 0.2497], ["Mg", "2a", 0.75, 0.25, 0], ["Mg", "2c", 0.25, 0.25, 0.6384], ["In", "2b", 0.75, 0.25, 0.5], ["In", "2c", 0.25, 0.25, 0.8602]], "relaxed_in": "r²SCAN", "starting_structure": "a calculated one from the Alexandria database"}, "ground_state": {"method": "r²SCAN", "program": "dft", "energy_above_hull_meV_per_atom": 46, "magnetic_order": "none"}, "notes_on_the_results": {"notes": ["The plasma frequency is 5.40 eV in the ab plane and 3.47 along c, with a root mean square of 4.84. On their own k-mesh, these sums have 0.48 states per eV and atom at the Fermi level.", "The resistivity times λ is 13.0 × 10⁻¹⁶ Ω m² in the ab plane and 28.6 along c, with a harmonic mean of 15.9.", "The remaining notes are on the crystal's structure and ground state.", "The crystal lies 46 meV per atom above another structure of this formula, one from the Materials Project in space group I4/mmm."]}, "run_times": {"this_property": ["r²SCAN single point with band energies (10 atoms, 243 k-points, bands at 40 k-points): 15 s on 4 vCPUs (AMD EPYC).", "r²SCAN single point with band energies, 8 runs (10 atoms, 243 k-points): from 10 s (bands at 192 k-points) to 36 s (bands at 1,245 k-points) on 16 vCPUs (AMD EPYC), summing to 2.3 min.", "BoltzTraP2, band interpolation and Boltzmann transport, 5 runs (10 atoms, 6 bands): from 6 s (40 irreducible k-points) to 17 s (1,245 irreducible k-points) on 4 vCPUs (AMD EPYC), summing to 47 s.", "Together these used 40 vCPU-minutes."]}}